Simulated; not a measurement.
{"formula": "CaNiCoO(PO4)2", "space_group": "Pm", "property": "magnetic ground state among collinear orders", "method": {"name": "r²SCAN+U (U = 2.4 eV on Ni and 2.3 eV on Co)", "program": "dft", "known_error": "On oxides and halides with a U in our tests, it told rightly whether a magnet has a net moment or is an antiferromagnet in 158 of 184, missed measured ordered moments by 0.3 μB on average, and gave an order to 10 of 11 that really have none. Its competing phases and elements may have used any of our builds. Put on one zero, their energies agreed within 0.13 meV per atom in nine of ten, but about one magnetic run in fifty ended in another state."}, "notes": ["The moments are spins alone, and a site's is that within a sphere whose radius is about 0.4 of its atom's shortest bond.", "A label such as Ni1 counts that element's sites, in the structure's order.", "In our tests on oxides, the gap in r²SCAN with a U missed measured ones by 0.5 eV on average, and was about as often too wide as too narrow."], "caution": "Some of these results are doubtful; see the notes after them.", "structure": {"cell": {"a": 7.298, "b": 6.409, "c": 14.032, "beta": 90.81}, "sites": [["Ca", "1a", 0, 0, 0], ["Ca", "1a", 0.2457, 0, 0.4935], ["Ca", "1b", 0.4911, 0.5, 0.0623], ["Ca", "1b", 0.7478, 0.5, 0.5547], ["Ni", "2c", 0.3701, 0.2504, 0.2776], ["Ni", "2c", 0.8666, 0.2502, 0.7752], ["Co", "1a", 0.5134, 0, 0.8988], ["Co", "1a", 0.7133, 0, 0.3947], ["Co", "1b", 0.0274, 0.5, 0.1577], ["Co", "1b", 0.2082, 0.5, 0.6599], ["P", "1a", 0.0151, 0, 0.215], ["P", "1a", 0.2263, 0, 0.7116], ["P", "1a", 0.4833, 0, 0.0857], ["P", "1a", 0.7584, 0, 0.5814], ["P", "1b", 0.2654, 0.5, 0.4702], ["P", "1b", 0.5085, 0.5, 0.8413], ["P", "1b", 0.7267, 0.5, 0.3381], ["P", "1b", 0.9777, 0.5, 0.9701], ["O", "1a", 0.0497, 0, 0.7713], ["O", "1a", 0.2009, 0, 0.2691], ["O", "1a", 0.3271, 0, 0.008], ["O", "1a", 0.3946, 0, 0.7761], ["O", "1a", 0.5104, 0, 0.3378], ["O", "1a", 0.5777, 0, 0.5232], ["O", "1a", 0.658, 0, 0.0229], ["O", "1a", 0.73, 0, 0.8208], ["O", "1a", 0.8617, 0, 0.2848], ["O", "1a", 0.9003, 0, 0.4981], ["O", "1b", -0.0073, 0.5, 0.7223], ["O", "1b", 0.0879, 0.5, 0.5318], ["O", "1b", 0.1601, 0.5, 0.0273], ["O", "1b", 0.2318, 0.5, 0.214], ["O", "1b", 0.3465, 0.5, 0.7731], ["O", "1b", 0.4189, 0.5, 0.5468], ["O", "1b", 0.5394, 0.5, 0.2853], ["O", "1b", 0.6876, 0.5, 0.7854], ["O", "1b", 0.8379, 0.5, 0.0543], ["O", "1b", 0.8768, 0.5, 0.266], ["O", "2c", 0.0095, 0.1871, 0.1453], ["O", "2c", 0.2262, 0.1881, 0.6435], ["O", "2c", 0.2675, 0.3034, 0.4085], ["O", "2c", 0.4759, 0.1968, 0.1464], ["O", "2c", 0.5048, 0.3106, 0.9098], ["O", "2c", 0.7349, 0.3128, 0.4073], ["O", "2c", 0.7776, 0.1969, 0.6415], ["O", "2c", 0.9568, 0.3022, 0.9104]], "relaxed_in": "r²SCAN+U (U = 2.4 eV on Ni and 2.3 eV on Co)", "starting_structure": "a calculated one from the Materials Project"}, "values": {"magnetic_order": "ferrimagnetic", "kind_of_order_is_decided_in_this_method": false, "net_moment_μB_per_formula_unit": 0.5, "magnetisation_T": 0.036, "site_moments_μB": {"Ni1": 1.67, "Ni2": 1.62, "Co4": -3.02, "Co3": -2.22, "Co2": -2.21, "Co1": 3.07, "O18": 0.05, "O17": 0.04, "O16": -0.06, "O15": -0.11, "O14": -0.16, "O12": -0.13, "O11": -0.48, "O20": -0.07, "O8": 0.84, "O7": 0.11, "O5": -0.18, "O4": 0.11, "O3": 0.08, "O2": 0.04, "O1": 0.05, "O9": -0.06, "O26": -0.04, "O25": 0.09, "O22": -0.07, "O21": -0.04}, "list_of_orders": [{"order": "the ground state's order (spins opposed in none of the Ni2–Ni2 pairs at 3.18 Å, all of the Co2–Ni1 pairs at 3.38 Å, none of the Co1–Ni2 pairs at 3.54 Å, all of the Co1–Co4 pairs at 5.12 Å, none of the Co1–Ni1 pairs at 5.66 Å and all of the Co2–Ni2 pairs at 5.67 Å)", "energy_meV_per_magnetic_atom": -77}, {"order": "spins opposed in none of the Ni2–Ni2 pairs at 3.18 Å, all of the Co2–Ni1 pairs at 3.38 Å, none of the Co1–Ni2 pairs at 3.54 Å, none of the Co1–Co4 pairs at 5.12 Å, all of the Co1–Ni1 pairs at 5.66 Å and none of the Co2–Ni2 pairs at 5.67 Å", "energy_meV_per_magnetic_atom": -77}, {"order": "spins opposed in none of the Ni2–Ni2 pairs at 3.18 Å, all of the Co2–Ni1 pairs at 3.38 Å, none of the Co1–Ni2 pairs at 3.54 Å, all of the Co1–Co4 pairs at 5.12 Å, all of the Co1–Ni1 pairs at 5.66 Å and none of the Co2–Ni2 pairs at 5.67 Å", "energy_meV_per_magnetic_atom": -76}, {"order": "Co opposed to Ni (spins opposed in none of the Ni2–Ni2 pairs at 3.18 Å, all of the Co2–Ni1 pairs at 3.38 Å, all of the Co1–Ni2 pairs at 3.54 Å, none of the Co1–Co4 pairs at 5.12 Å, all of the Co1–Ni1 pairs at 5.66 Å and all of the Co2–Ni2 pairs at 5.67 Å)", "energy_meV_per_magnetic_atom": -69}, {"order": "spins opposed in all of the Ni2–Ni2 pairs at 3.18 Å, all of the Co2–Ni1 pairs at 3.38 Å, half of the Co1–Ni2 pairs at 3.54 Å, all of the Co1–Co4 pairs at 5.12 Å, none of the Co1–Ni1 pairs at 5.66 Å and half of the Co2–Ni2 pairs at 5.67 Å", "energy_meV_per_magnetic_atom": -46}, {"order": "parallel spins", "energy_meV_per_magnetic_atom": 0}]}, "ground_state": {"method": "r²SCAN+U", "program": "dft", "energy_above_hull_meV_per_atom": 73}, "notes_on_the_results": {"notes": ["By their coarse meshes of k-points, the list's energies can be several meV off.", "Started from a learned potential's guess instead, DFT relaxes the crystal into another form, with space group Pnma and 11.66 Å³ per atom, which is 9 meV per atom lower, and which the energy above the hull doesn't count. That form is ferrimagnetic, with moments of up to 2.20 μB within atomic spheres.", "The magnetic order is undecided, since the lowest states are too close to rank with confidence. One of them has opposed spins and no net moment, and the values are for another. Spins are parallel out to 3.20 Å, and opposed in all of the Co2–Ni1 pairs at 3.38 Å and in all of the Co4–Ni2 pairs at 3.39 Å.", "This is the lowest state found from 73 collinear starts. The list's distances and energies, per Ni or Co atom, are from rougher runs with fewer k-points, on one structure close to the final one. With the two compared states relaxed and with the full k-points, this state lies 41 meV per Ni or Co atom below parallel spins. The list leaves out further states, from −76 up.", "The electrons with a U may settle in several states, and this is the lowest that a search found in this cell. A run that starts from free atoms' orbitals, with high parallel spins, ends instead in another insulating state. Before DFT's relaxation, which may have begun from a structure that a learned potential had relaxed, that lies 10 meV per atom above the lowest state that a search of the orbitals finds."]}}